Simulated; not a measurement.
{"formula": "YNiSb0.257Bi0.743", "space_group": "F-43m", "property": "random alloy", "of": {"alloy": "YNiSb1-xBix", "x": 0.743}, "method": {"name": "r²SCAN on a special quasirandom cell of 105 atoms, at 0 K and without the entropy of mixing; the gap is HSE06's without spin–orbit coupling, self-consistent on one k-point, plus what a dense mesh adds in the end members, and with degenerate band edges averaged", "program": "The DFT code, and icet 4.0 for the arrangement", "known_error": "In our tests on eight compounds of Cr, Fe, Co or Ni without moments, HSE06's gap was always wider than the measured one, by 0.5 to 2.3 eV, about as much as it lay above plain r²SCAN's; in 15 alloys, mostly of tetrahedral semiconductors, its bowing was 0.2 eV off on average."}, "notes": ["The distances are means over each shared site's 4 nearest atoms."], "structure": {"cell": {"a": 6.419}, "sites": [["Y", "4a", 0, 0, 0], ["Ni", "4c", 0.25, 0.25, 0.25], [{"Sb": 0.257, "Bi": 0.743}, "4b", 0.5, 0.5, 0.5]], "relaxed_in": "r²SCAN", "starting_structure": "one between the relaxed YNiSb and YNiBi, both begun in the structure of YNiSb, which is a measured one from the Crystallography Open Database"}, "values": {"band_gap_eV": 0.34, "band_gap_with_spin_orbit_eV": 0.27, "gap_type": "indirect", "valence_top_at": "Γ", "conduction_bottom_at": "X", "bowing_at_this_x_eV": 0.01, "end_members_gaps_in_this_structure_eV": {"YNiSb": 0.44, "YNiBi": 0.31}, "mixing_energy_meV_per_atom": 0.8, "interaction_parameter_eV_per_shared_site": 0.013, "formation_energy_eV_per_atom": -0.815, "density_g_per_cm3": 8.39, "volume_Å3_per_atom": 22.04, "volume_above_vegards_law_percent": 0.0, "mean_nearest_neighbour_distances_Å": {"Ni–Sb": 2.73, "Ni–Bi": 2.8}}, "ground_state": {"method": "r²SCAN", "program": "dft", "energy_above_hull_meV_per_atom": 1}, "notes_on_the_results": {"notes": ["The gap with spin–orbit coupling is HSE06's, less the 0.07 eV that the coupling takes from r²SCAN's gap in this cell.", "The structure is the supercell's average, in YNiSb's symmetry, and the atoms lie up to 0.08 Å from its sites. A learned potential took the relaxation's first steps, and DFT finished it.", "The formation energy is relative to hcp Y (ferromagnetic in r²SCAN, unlike the real metal; the moments lower that metal by about 40 meV per Y atom), ferromagnetic fcc Ni, rhombohedral Bi and rhombohedral Sb."]}, "run_times": {"this_property": ["r²SCAN single point, 4 runs (3 atoms): from 4 s (6×6×6 k-mesh) to 7 s (5×5×5 k-mesh, spin-polarised) on 4 vCPUs (AMD EPYC), summing to 22 s.", "r²SCAN relaxation (3 atoms, 7×7×7 k-mesh, 4 steps): 6 s on 4 vCPUs (AMD EPYC).", "r²SCAN single point with band energies, 3 runs (3 atoms, 7×7×7 k-mesh): from 5 s (bands at 11 k-points) to 7 s (bands at 73 k-points) on 4 vCPUs (AMD EPYC), summing to 17 s.", "r²SCAN+SOC single point with band energies (3 atoms, 6×6×6 k-mesh, bands at 10 k-points): 8 s on 4 vCPUs (AMD EPYC).", "The learned potential PET-OMat, first guess at the structure, which DFT may not use (3 atoms): 10 s on 4 vCPUs (AMD EPYC).", "r²SCAN single point, 6 runs (3 atoms): from 5 s (6×6×6 k-mesh, light settings) to 13 s (280 k-points) on 4 vCPUs (AMD EPYC), summing to 45 s.", "r²SCAN relaxation (3 atoms, 7×7×7 k-mesh, 4 steps): 7 s on 4 vCPUs (AMD EPYC).", "r²SCAN relaxation (105 atoms, 2×2×2 k-mesh, 4 steps): 2.6 min on 16 vCPUs (AMD EPYC).", "r²SCAN single point with band energies, 4 runs (3 atoms): from 5 s (7×7×7 k-mesh, bands at 5 k-points) to 7 s (35 k-points, bands at 2 k-points) on 4 vCPUs (AMD EPYC), summing to 25 s.", "r²SCAN single point with band energies (105 atoms, 1 k-point, bands at 4 k-points): 50 s on 16 vCPUs (AMD EPYC).", "The learned potential PET-MAD, relaxations of the shaken end members, with the choice of their supercell (105 atoms): 34 s on 4 vCPUs (AMD EPYC).", "HSE06 single point with band energies, 4 runs (3 atoms, bands at 2 k-points): from 9 s (35 k-points) to 14 s (6×6×6 k-mesh) on 16 vCPUs (AMD EPYC), summing to 46 s.", "icet and the learned potential PET-MAD, search for a special quasirandom structure, and its relaxation to start DFT from (105 atoms): 35 s on 4 vCPUs (AMD EPYC).", "r²SCAN+SOC single point with band energies, 2 runs (3 atoms, 35 k-points, bands at 2 k-points): 8 to 11 s each on 4 vCPUs (AMD EPYC).", "r²SCAN+SOC single point with band energies (105 atoms, 1 k-point, bands at 2 k-points): 3.1 min on 16 vCPUs (AMD EPYC).", "HSE06 single point with unfolded bands (105 atoms, 1 k-point, bands at 2 k-points): 56 min on 32 vCPUs (AMD EPYC).", "Together these used 32 vCPU-hours.", "Of these, the runs added for a random alloy's supercell (methods run: r²SCAN, a learned potential, HSE06, r²SCAN+SOC) used 32 vCPU-hours.", "A calculation may also rest on runs that weren't added for it.", "Its runs, timed or not, include those on its pure end members."]}}